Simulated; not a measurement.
{"formula": "Sr3Pd4In2", "space_group": "C2/m", "property": "plasma frequency and Fermi velocity", "method": {"name": "r²SCAN", "program": "The DFT code and BoltzTraP2 26.3.1", "known_error": "In our tests on 28 metals, its plasma frequencies missed the measured ones by 13% in the median and were mostly too high, most of all in the magnets Fe and FeSn, at 1.7 and 2.6 times the measured."}, "notes": ["BoltzTraP2 interpolated the bands from 1876 irreducible k-points. The sums over the Fermi surface are at 300 K, without spin–orbit coupling. The plasma frequency is Drude's, unscreened. All electrons are taken to have one mean free path λ, which isn't calculated. Correlations that make electrons heavier are left out."], "values": {"plasma_frequency_eV": 4.24, "rms_fermi_velocity_1e5_m_per_s": 6.07, "resistivity_times_mean_free_path_1e-16_ohm_m2": 17.6, "lowest_plasma_frequency_eV": 2.66, "highest_plasma_frequency_eV": 5.62, "resistivity_times_mean_free_path_along_best_axis_1e-16_ohm_m2": 10.8, "resistivity_times_mean_free_path_along_worst_axis_1e-16_ohm_m2": 37.9}, "structure": {"cell": {"a": 11.066, "b": 4.574, "c": 9.047, "beta": 98.92}, "sites": [["Sr", "2a", 0, 0, 0], ["Sr", "4i", 0.3758, 0, 0.6163], ["Pd", "4i", 0.087, 0, 0.6355], ["Pd", "4i", 0.267, 0, 0.9137], ["In", "4i", 0.3197, 0, 0.2193]], "relaxed_in": "r²SCAN", "starting_structure": "a calculated one from the Alexandria database"}, "ground_state": {"method": "r²SCAN", "program": "dft", "energy_above_hull_meV_per_atom": 11, "magnetic_order": "none"}, "notes_on_the_results": {"notes": ["The plasma frequency is 5.62 eV along b, 3.90 at 22° from the normal to the ab plane and 2.66 at 14° from [10−1], with a root mean square of 4.24. On their own k-mesh, these sums have 0.47 states per eV and atom at the Fermi level.", "The resistivity times λ is 10.8 × 10⁻¹⁶ Ω m² along b, 19.6 at 23° from [101] and 37.9 at 11° from [10−1], with a harmonic mean of 17.6."]}, "run_times": {"this_property": ["r²SCAN single point with band energies, 8 runs (9 atoms, 200 k-points): from 13 s (bands at 86 k-points) to 35 s (bands at 938 k-points) on 16 vCPUs (AMD EPYC), summing to 3.1 min.", "BoltzTraP2, band interpolation and Boltzmann transport, 4 runs (9 atoms, 6 bands): from 8 s (86 irreducible k-points) to 29 s (1,876 irreducible k-points) on 4 vCPUs (AMD EPYC), summing to 54 s.", "Together these used 53 vCPU-minutes."]}}